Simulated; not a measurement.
{"formula": "LaRuGa2", "space_group": "Pnma", "property": "electric field gradients and quadrupole couplings", "method": {"name": "r²SCAN", "program": "dft", "known_error": "In our tests on 74 crystals, 83 quadrupole couplings of various elements lay typically 10% from the measured ones, and within 25% four times in five, though small ones can be far off."}, "notes": ["The gradients are for atoms at rest. Vzz is the tensor's principal value of largest size. A coupling is the size of eQVzz/h, for the isotope's tabulated quadrupole moment Q (Stone, IAEA, INDC(NDS)-0833, 2021)."], "caution": "Some of these results are doubtful; see the notes after them.", "values": {"sites": {"La": {"Vzz_1e21_V_per_m2": 8.06, "asymmetry": 0.98, "isotope": "139La", "quadrupole_coupling_size_MHz": 40.1, "highest_NQR_line_MHz": 7.71}, "Ru": {"Vzz_1e21_V_per_m2": 5.69, "asymmetry": 0.38, "isotope": "101Ru", "quadrupole_coupling_size_MHz": 63.3, "highest_NQR_line_MHz": 18.5}, "Ga": {"Vzz_1e21_V_per_m2": 9.65, "asymmetry": 0.42, "Vzz_axis": "at 86° to its shortest bond (to Ru)", "isotope": "69Ga", "quadrupole_coupling_size_MHz": 39.9, "highest_NQR_line_MHz": 20.5}}}, "structure": {"cell": {"a": 7.519, "b": 6.766, "c": 6.253}, "sites": [["La", "4c", 0.0409, 0.25, 0.1028], ["Ru", "4c", 0.3481, 0.25, 0.8439], ["Ga", "8d", 0.1467, 0.0594, 0.5862]], "relaxed_in": "r²SCAN", "starting_structure": "a calculated one from the Open Quantum Materials Database"}, "ground_state": {"method": "r²SCAN", "program": "dft", "energy_above_hull_meV_per_atom": 0, "magnetic_order": "none"}, "notes_on_the_results": {"notes": ["By Löwdin's projections, Ga's p orbital along the axis of Vzz holds 0.65 electrons, and the two across it 0.78 each on average. These counts move charge from anions to cations, so they compare only between sites with like neighbours, and to about 0.03 electron. In our tests an imbalance of under 0.2 electron followed the gradient poorly.", "At La and Ru, a coarser mesh of k-points may change the gradient by up to a quarter, or by 0.04 × 10²¹ V/m² where it is small.", "Where the asymmetry is near 1, Vzz's sign and axis say little."]}, "run_times": {"this_property": ["r²SCAN single point with electric field gradients, 2 runs (16 atoms): 17 s (300 k-points) and 24 s (588 k-points) on 16 vCPUs (AMD EPYC).", "r²SCAN single point (16 atoms, 300 k-points): 16 s on 16 vCPUs (AMD EPYC).", "Together these used 15 vCPU-minutes."]}}